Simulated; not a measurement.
{"formula": "Sc2HfZr3N6", "space_group": "C2/m", "property": "band gap", "method": {"name": "HSE06, without phonons or spin–orbit coupling", "program": "dft", "known_error": "In our tests HSE06 closed several narrow gaps, of up to 0.3 eV, and an optical one of 0.75 eV. A zero can also be false where the real crystal has a lower symmetry."}, "notes": ["The calculation keeps the crystal's symmetry, so it could miss a gap that needs orbitals or charges to order, or atoms to pair."], "values": {"band_gap_eV": 0.0}, "structure": {"cell": {"a": 5.557, "b": 9.627, "c": 5.578, "beta": 109.36}, "sites": [["Sc", "4g", 0, 0.3331, 0], ["Hf", "2a", 0, 0, 0], ["Zr", "2d", 0, 0.5, 0.5], ["Zr", "4h", 0, 0.1691, 0.5], ["N", "4i", 0.2487, 0, 0.7532], ["N", "8j", 0.2468, 0.1657, 0.2441]], "relaxed_in": "r²SCAN", "starting_structure": "a calculated one from the Alexandria database"}, "ground_state": {"method": "r²SCAN", "program": "dft", "energy_above_hull_meV_per_atom": 10, "band_gap_eV": 0.0, "band_gap_with_spin_orbit_eV": 0.0, "magnetic_order": "none"}, "run_times": {"this_property": ["HSE06 single point with band energies (12 atoms, 5×5×5 k-mesh, bands at 11 k-points): 35 s on 16 vCPUs (AMD EPYC)."]}}